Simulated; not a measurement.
{"formula": "La2NiRh3Ge4", "space_group": "P-4m2", "property": "plasma frequency and Fermi velocity", "method": {"name": "r²SCAN", "program": "The DFT code and BoltzTraP2 26.3.1", "known_error": "In our tests on 28 metals, its plasma frequencies missed the measured ones by 13% in the median and were mostly too high, most of all in the magnets Fe and FeSn, at 1.7 and 2.6 times the measured."}, "notes": ["BoltzTraP2 interpolated the bands from 408 irreducible k-points. The sums over the Fermi surface are at 300 K, without spin–orbit coupling. The plasma frequency is Drude's, unscreened. All electrons are taken to have one mean free path λ, which isn't calculated. Correlations that make electrons heavier are left out.", "These are the figures of the magnetic order that is given, and can change much with that order."], "caution": "The crystal's structure or ground state is in some doubt; see the notes after the results.", "structure": {"cell": {"a": 4.299, "c": 9.954}, "sites": [["La", "2g", 0, 0.5, 0.2516], ["Ni", "1a", 0, 0, 0], ["Rh", "1b", 0.5, 0.5, 0], ["Rh", "2g", 0, 0.5, 0.6269], ["Ge", "1c", 0.5, 0.5, 0.5], ["Ge", "1d", 0, 0, 0.5], ["Ge", "2g", 0, 0.5, 0.876]], "relaxed_in": "r²SCAN", "starting_structure": "a calculated one from the Alexandria database"}, "values": {"plasma_frequency_eV": 3.92, "rms_fermi_velocity_1e5_m_per_s": 4.3, "resistivity_times_mean_free_path_1e-16_ohm_m2": 14.6, "lowest_plasma_frequency_eV": 2.07, "highest_plasma_frequency_eV": 4.57, "resistivity_times_mean_free_path_along_best_axis_1e-16_ohm_m2": 10.8, "resistivity_times_mean_free_path_along_worst_axis_1e-16_ohm_m2": 50.0}, "ground_state": {"method": "r²SCAN", "program": "dft", "energy_above_hull_meV_per_atom": 71, "magnetic_order": "antiferromagnetic", "kind_of_order_is_decided_in_this_method": false}, "notes_on_the_results": {"notes": ["The plasma frequency is 4.57 eV in the ab plane and 2.07 along c, with a root mean square of 3.92. On their own k-mesh, these sums have 0.59 states per eV and atom at the Fermi level.", "The resistivity times λ is 10.8 × 10⁻¹⁶ Ω m² in the ab plane and 50.0 along c, with a harmonic mean of 14.6.", "The remaining notes are on the crystal's structure and ground state.", "The magnetic order is undecided, since the lowest states are too close to rank with confidence. DFT often gives a metal weak moments that the real one lacks, so this one's may not be real."]}, "run_times": {"this_property": ["r²SCAN single point with band energies, 8 runs (20 atoms, 256 k-points, spin-polarised): from 34 s (bands at 40 k-points) to 4.3 min (bands at 320 k-points) on 16 vCPUs (AMD EPYC), summing to 18 min.", "BoltzTraP2, band interpolation and Boltzmann transport, 4 runs (20 atoms, 34 bands): from 6 s (40 irreducible k-points) to 10 s (408 irreducible k-points) on 4 vCPUs (Intel Xeon), summing to 29 s.", "Together these used 4.8 vCPU-hours."]}}